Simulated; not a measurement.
{"formula": "Mg3Ni2Ir3B", "space_group": "P-62m", "property": "orbital make-up of the electronic states", "method": {"name": "r²SCAN, with Löwdin's projections of the states", "program": "our DFT code", "known_error": "In our tests on 61 crystals, our DFT code and VASP agreed within 0.05 eV on a centre and 1 point on a share nine times in ten, but another choice of orbitals often changes a share by 10 to 60% of itself, and typically moves a centre by 0.1 eV, or by 0.3 for an early metal's d and 0.7 for a metal's p."}, "notes": ["Our DFT code projects the states on free atoms' orbitals, made orthogonal by Löwdin's method, and our own script averages over energy, so counts and shares are approximate.", "A shell's centre is the mean energy of the middle 80% of its filled states, over all its element's atoms, and its marks are the means around their 10% and 90% points. Its count includes its share of the bonds, so a formally empty shell has one too.", "Energies are from the Fermi level, and states are counted down to −12 eV, or −17 for B 2p. A shell may have gaps between its marks, so its centre is a mean and needn't be a level. Weight in a distant band can pull a mark far out, and the centre too.", "Densities of states are of both spins, and are converged to about 5%, except beside narrow peaks and in dips. Those at the Fermi level are averaged over about 0.1 eV, so beside a steep edge they take in its tail.", "The rest of the states lies in shells that aren't named, such as most elements' outer s, or in no orbital, as between the atoms. Most metals' empty p shells aren't projected on, so their neighbours' counts and shares take in part of that weight.", "These states are calculated without spin–orbit coupling, which would split Ir 5d.", "The remaining notes are on the crystal's structure and ground state.", "r²SCAN can give a metal moments that are too large, or that the real one lacks, and can choose the wrong order."], "caution": "The crystal's structure or ground state is in some doubt; see the notes after the results.", "values": {"filled_shells": {"Ni 3d": {"electrons_per_atom": 9.0, "centre_eV": -1.77, "lower_mark_eV": -3.3, "upper_mark_eV": -0.6}, "Ir 5d": {"electrons_per_atom": 8.3, "centre_eV": -2.87, "lower_mark_eV": -5.5, "upper_mark_eV": -0.7}, "B 2p": {"electrons_per_atom": 2.7, "centre_eV": -4.97, "lower_mark_eV": -7.3, "upper_mark_eV": -1.6}}, "states_at_the_fermi_level_per_eV_per_atom": 0.57, "mean_states_per_eV_per_atom_in_ranges_from_the_fermi_level": {"−1.5 to 0 eV": 1.2, "−0.3 to 0 eV": 0.62, "0 to 0.3 eV": 0.57, "0 to 1.5 eV": 0.34}, "shares_at_the_fermi_level_percent": {"Ni 3d": 39, "Ir 5d": 36, "B 2p": 3, "the rest": 21}, "states_at_the_fermi_level_per_eV_per_atom_of_its_element": {"Ni 3d": 1.01, "Ir 5d": 0.63, "B 2p": 0.17}}, "structure": {"cell": {"a": 6.761, "c": 2.958}, "sites": [["Mg", "3f", 0.3927, 0, 0], ["Ni", "2d", "1/3", "2/3", 0.5], ["Ir", "3g", 0.7543, 0, 0.5], ["B", "1a", 0, 0, 0]], "relaxed_in": "r²SCAN", "starting_structure": "a calculated one from the Alexandria database"}, "ground_state": {"method": "r²SCAN", "program": "our DFT code", "energy_above_hull_meV_per_atom": 110, "magnetic_order": "ferromagnetic", "kind_of_order_is_decided_in_this_method": false}, "notes_on_the_results": {"notes": ["Within 1.5 eV of the Fermi level the density of states, per eV and atom and averaged over about 0.1 eV, is highest (1.73) at −1.20 eV. Within 1.5 eV of the Fermi level it is lowest (0.19) at +1.15 eV.", "The remaining notes are on the crystal's structure and ground state.", "The magnetic order is undecided, since the lowest states are too close to rank with confidence."]}, "run_times": {"this_property": ["Our DFT code, r²SCAN single point with density of states (9 atoms, 432 k-points, 2,662-point k-mesh for the density of states, spin-polarised): 58 s on 16 vCPUs (Intel Xeon)."]}}